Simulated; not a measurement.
{"material": "amorphous SiO₂/largely crystalline HfO₂ with an oxide layer of 75% Al and 25% Lu", "family": "dipole layers between amorphous silica and largely crystalline hafnia", "design": {"dopant": "Al", "codopant": "Lu", "share": 25}, "added_cations_1e14_per_cm2": {"Al": 5.44, "Lu": 1.81}, "method": "Learned potentials made this structure. NEP89 quenched the two films, and PET-MAD relaxed them, and then, with every mass set to 25 u, melted the middle of the stack at 5000 K, held it at 3200 K for 4.5 ps, cooled it to 1400 K in 9 ps and then to 100 K, and relaxed it. r²SCAN at 500 eV (PAW, Γ point, dipole correction) then relaxed it for up to 12 steps, towards 0.12 eV/Å. Atoms tagged 0 stayed where the potentials put them, and those tagged 2 moved as one body. The undoped stacks' and crystalline oxides' values were calculated beforehand in the DFT code, with the same PAW files. A threshold shift is the vacuum step of a blank, which is the same stack with a layer of HfO₂, less this stack's.", "check_against_measurements": "This method missed its check: for six elements, differences between mean shifts were 0.32 V off, where 0.25 was allowed and predicting no change gives 0.44. That supports a large change's direction, and not its size. The other quantities are unchecked. Measured with Al alone, in other stacks: +40 mV for each 10¹⁴/cm² (Suarez-Segovia et al., IEEE Electron Device Letters), and +0.12 V for 0.56 nm of its oxide (Zheng et al., IEEE Transactions on Electron Devices, 2022). No measured shift was compared for Lu.", "limits": "There is no silicon channel, gate metal or fixed charge, and the layer was put at the interface by hand. The potentials have no explicit long-range electrostatics. PET-MAD's energies favour large dipoles more than r²SCAN's do, so it probably exaggerates differences between layers. The slab's free faces can set its gap. The melt's height is fixed by an assumed volume for each oxide, which the added thickness mostly repeats.", "note": "This is one small glass. Its step scatters from glass to glass by 0.6 to 1.2 V, depending on the layer, so only the mean of many is a prediction. A state's shares are as the DFT code divides it among the atoms, and another division would give other shares.", "zero_of_the_shifts": "The blank only adds HfO₂ to HfO₂, which should shift nothing, yet its vacuum step lies 0.26 ± 0.05 V from that of the stack with no layer, for an unknown cause. So the zero of these shifts is unsure by about that much, and those from the blank were mostly more negative than the measured ones. This layer's mean shift is negative from the blank and positive from the stack with no layer, so the calculation doesn't show which way it moves a threshold.", "threshold_shift_of_all_cells_V": {"mean": -0.041, "standard_error": 0.077, "cells": 127, "mean_from_the_stack_with_no_layer": 0.223}, "r2SCAN": {"vacuum_step_hafnia_less_silica_eV": -2.126, "slab_gap_eV": 3.527, "highest_filled_state_shares": {"O": 0.96, "Si": 0.03, "Hf": 0.0, "Al": 0.01, "Lu": 0.0}, "lowest_empty_state_shares": {"O": 0.39, "Si": 0.0, "Hf": 0.6, "Al": 0.0, "Lu": 0.0}, "threshold_shift_V": 0.698, "largest_force_left_eV_per_angstrom": 0.402, "dopants": {"Al": {"effective_coordination_number": 4.05, "oxygen_bond_angstrom": 1.77, "share_of_its_oxygens_on_Si": 0.55, "share_of_its_oxygens_on_Hf": 0.5}, "Lu": {"effective_coordination_number": 5.17, "oxygen_bond_angstrom": 2.238, "share_of_its_oxygens_on_Si": 0.3, "share_of_its_oxygens_on_Hf": 0.7}}, "Si_O_Si_bridges": 41, "oxygens_on_one_Si": 14, "O_O_bonds": 0}, "structure_from_the_learned_potentials": {"cell_angstrom": [10.5, 10.5, 28.0], "elements": "O Si Si Si O O O Si O O O Si Si O Si O Si Si Si O Si O O Si O O O Si Si O O O O O Si O O Si O O Si O O O O Si O O Si O O O O Si O Si O O O Si Si O O Si O O O O O O O O O O O O O O O Hf O O O Hf O O O Hf O O Hf O Hf O O O O Hf O O O Hf O O Hf O O Hf Hf Hf O O O Hf O Hf O O O O O Hf Hf Hf Hf O O O Hf Hf O O Hf O O O Hf Hf Hf O Hf O O O O O Al O Al Lu O Lu O O Al O Al O O O Al O O Al", "tags": "00111100000110111001000110100110001110100111110011010100111110001101111012212111111212121221211121122221122121122121221212122111122212221121222111111111111111111111", "positions_angstrom": [[3.377, 3.662, 5.763], [4.443, 4.417, 6.747], [7.101, 6.396, 8.989], [1.602, 9.975, 13.583], [8.671, 5.964, 15.196], [9.922, 7.311, 12.157], [4.053, 10.207, 8.211], [3.452, 9.07, 7.208], [10.32, 10.194, 5.576], [0.429, 7.787, 6.859], [9.6, 4.135, 7.074], [4.358, 9.823, 12.197], [4.682, 0.349, 9.533], [0.727, 4.237, 5.119], [4.599, 4.172, 12.639], [2.237, 1.736, 12.047], [0.751, 7.946, 11.422], [1.226, 7.245, 8.208], [0.24, 4.218, 8.193], [3.648, 5.445, 13.082], [5.361, 7.169, 6.691], [0.87, 9.965, 8.031], [9.397, 2.346, 5.085], [6.911, 0.412, 13.048], [0.969, 1.181, 9.733], [4.699, 8.564, 6.304], [7.758, 2.481, 10.182], [9.644, 3.925, 5.487], [10.428, 0.563, 8.706], [0.826, 9.422, 12.244], [9.005, 0.2, 9.41], [4.219, 6.012, 6.624], [7.773, 5.666, 7.718], [6.551, 6.678, 5.699], [1.277, 2.258, 10.889], [4.491, 4.07, 11.003], [9.762, 4.064, 9.474], [0.819, 9.331, 6.531], [4.093, 2.919, 13.483], [2.749, 7.837, 8.046], [1.814, 3.294, 5.966], [7.954, 7.259, 10.042], [1.406, 0.986, 14.321], [8.912, 9.027, 15.596], [7.05, 9.432, 13.731], [2.091, 5.864, 13.076], [6.019, 4.172, 6.354], [0.948, 5.666, 8.304], [7.738, 0.846, 10.202], [6.32, 0.31, 9.589], [9.992, 1.498, 7.453], [7.24, 1.558, 14.074], [1.41, 1.772, 5.555], [3.728, 3.385, 9.747], [2.364, 9.515, 6.08], [7.235, 5.285, 6.209], [5.132, 8.39, 12.309], [4.219, 1.861, 9.649], [0.754, 7.819, 9.776], [8.319, 3.984, 10.247], [6.323, 8.059, 13.329], [4.112, 3.984, 8.271], [5.928, 7.349, 8.219], [10.37, 1.303, 5.871], [7.046, 4.96, 9.878], [10.34, 2.573, 11.529], [1.483, 3.366, 7.563], [7.87, 0.392, 11.744], [3.933, 9.966, 10.669], [8.772, 4.734, 11.716], [2.003, 7.105, 12.019], [8.346, 4.826, 5.092], [0.281, 9.445, 17.6], [3.507, 5.16, 21.097], [0.006, 10.409, 21.094], [8.932, 1.136, 19.125], [7.006, 7.688, 20.907], [5.537, 3.501, 18.494], [3.117, 4.262, 17.863], [3.507, 7.764, 18.89], [5.167, 6.398, 19.27], [0.975, 1.454, 16.974], [0.081, 3.901, 17.067], [0.007, 3.686, 22.483], [5.674, 7.302, 14.638], [8.755, 2.393, 22.854], [8.572, 3.612, 18.547], [1.756, 1.023, 21.377], [2.816, 9.484, 18.327], [5.256, 7.645, 22.862], [3.507, 3.685, 22.479], [6.228, 8.636, 16.946], [5.258, 1.022, 21.377], [10.482, 6.598, 16.994], [1.702, 6.84, 19.215], [6.917, 0.766, 17.366], [3.505, 2.434, 20.893], [8.816, 10.194, 17.048], [5.211, 1.184, 19.296], [1.76, 4.833, 22.913], [3.506, 10.407, 21.091], [8.756, 6.278, 21.394], [1.756, 2.392, 22.847], [5.039, 4.894, 15.639], [8.831, 5.185, 17.157], [8.757, 10.089, 22.911], [0.007, 5.162, 21.101], [6.893, 7.674, 18.692], [0.006, 8.942, 22.489], [2.027, 10.251, 16.666], [3.846, 6.928, 17.003], [5.257, 2.391, 22.849], [10.499, 2.438, 20.896], [6.711, 5.369, 14.696], [5.257, 4.832, 22.912], [10.377, 7.752, 18.698], [10.498, 7.689, 20.908], [8.754, 7.646, 22.869], [3.994, 9.542, 16.011], [7.005, 2.436, 20.894], [6.912, 6.058, 17.348], [8.756, 1.026, 21.379], [7.1, 2.262, 18.766], [5.259, 6.274, 21.39], [7.008, 3.685, 22.482], [8.512, 8.875, 18.611], [5.262, 8.946, 19.161], [7.57, 3.848, 15.928], [5.116, 10.317, 17.662], [3.507, 8.941, 22.486], [7.009, 5.161, 21.099], [1.758, 10.088, 22.908], [10.436, 2.395, 18.549], [5.256, 10.088, 22.908], [1.754, 7.646, 22.861], [8.758, 4.834, 22.914], [5.009, 5.153, 17.532], [3.57, 2.483, 18.727], [7.007, 8.94, 22.488], [1.737, 1.788, 19.316], [1.757, 6.275, 21.391], [7.008, 10.408, 21.094], [3.504, 7.686, 20.905], [8.817, 6.404, 19.115], [9.71, 3.114, 14.228], [3.176, 9.85, 13.273], [2.481, 2.395, 13.654], [1.124, 4.647, 12.652], [0.376, 2.3, 15.471], [1.786, 5.041, 16.311], [7.33, 6.884, 12.896], [10.129, 7.511, 14.883], [6.142, 4.467, 13.064], [9.247, 1.541, 16.148], [10.097, 3.837, 12.653], [1.8, 3.325, 15.044], [8.445, 6.573, 11.581], [3.634, 1.23, 17.2], [1.558, 6.313, 14.571], [2.12, 3.45, 10.085], [4.846, 8.026, 15.985], [1.271, 9.134, 14.961], [5.377, 0.525, 12.545], [8.242, 2.5, 15.053]]}, "structure_after_r2SCAN": {"cell_angstrom": [10.5, 10.5, 28.0], "elements": "O Si Si Si O O O Si O O O Si Si O Si O Si Si Si O Si O O Si O O O Si Si O O O O O Si O O Si O O Si O O O O Si O O Si O O O O Si O Si O O O Si Si O O Si O O O O O O O O O O O O O O O Hf O O O Hf O O O Hf O O Hf O Hf O O O O Hf O O O Hf O O Hf O O Hf Hf Hf O O O Hf O Hf O O O O O Hf Hf Hf Hf O O O Hf Hf O O Hf O O O Hf Hf Hf O Hf O O O O O Al O Al Lu O Lu O O Al O Al O O O Al O O Al", "tags": "00111100000110111001000110100110001110100111110011010100111110001101111012212111111212121221211121122221122121122121221212122111122212221121222111111111111111111111", "positions_angstrom": [[3.377, 3.662, 5.763], [4.443, 4.417, 6.747], [7.102, 6.394, 8.982], [1.925, 9.713, 13.524], [8.783, 5.844, 15.107], [10.04, 7.314, 12.129], [4.053, 10.207, 8.211], [3.452, 9.07, 7.208], [10.32, 10.194, 5.576], [0.429, 7.787, 6.859], [9.6, 4.135, 7.074], [4.525, 9.56, 12.067], [4.702, 0.327, 9.517], [0.727, 4.237, 5.119], [4.678, 4.091, 12.572], [2.244, 1.69, 12.07], [0.87, 7.924, 11.352], [1.226, 7.245, 8.208], [0.24, 4.218, 8.193], [3.653, 5.3, 13.006], [5.361, 7.169, 6.691], [0.87, 9.965, 8.031], [9.397, 2.346, 5.085], [6.926, 0.32, 13.043], [0.99, 1.16, 9.728], [4.699, 8.564, 6.304], [7.746, 2.466, 10.2], [9.644, 3.925, 5.487], [10.428, 0.563, 8.706], [1.034, 9.368, 12.184], [9.011, 0.192, 9.413], [4.219, 6.012, 6.624], [7.773, 5.666, 7.718], [6.551, 6.678, 5.699], [1.305, 2.216, 10.898], [4.559, 4.027, 10.947], [9.756, 4.031, 9.466], [0.819, 9.331, 6.531], [4.28, 2.798, 13.411], [2.749, 7.837, 8.046], [1.814, 3.294, 5.966], [8.013, 7.226, 10.022], [2.114, 0.642, 14.359], [9.051, 8.982, 15.425], [7.095, 9.345, 13.723], [2.129, 5.796, 12.924], [6.019, 4.172, 6.354], [0.948, 5.666, 8.304], [7.746, 0.832, 10.201], [6.335, 0.298, 9.579], [9.992, 1.498, 7.453], [7.244, 1.449, 14.096], [1.41, 1.772, 5.555], [3.741, 3.353, 9.726], [2.364, 9.515, 6.08], [7.235, 5.285, 6.209], [5.466, 8.238, 12.026], [4.212, 1.824, 9.659], [0.736, 7.836, 9.73], [8.304, 3.968, 10.219], [6.48, 7.958, 13.226], [4.112, 3.984, 8.271], [5.928, 7.349, 8.219], [10.37, 1.303, 5.871], [7.037, 4.95, 9.861], [10.354, 2.503, 11.524], [1.483, 3.366, 7.563], [7.881, 0.361, 11.741], [3.991, 9.863, 10.616], [8.795, 4.702, 11.68], [2.114, 7.008, 11.833], [8.346, 4.826, 5.092], [0.367, 9.452, 17.472], [3.585, 5.07, 20.891], [0.084, 10.32, 20.888], [8.994, 1.03, 18.966], [7.084, 7.598, 20.7], [5.619, 3.404, 18.312], [3.193, 4.181, 17.714], [3.576, 7.713, 18.686], [5.233, 6.326, 19.068], [1.077, 1.463, 16.767], [0.188, 3.868, 16.88], [0.085, 3.596, 22.276], [5.701, 7.192, 14.446], [8.833, 2.303, 22.648], [8.694, 3.521, 18.416], [1.834, 0.933, 21.17], [2.946, 9.434, 18.103], [5.334, 7.555, 22.656], [3.585, 3.595, 22.273], [6.235, 8.494, 16.75], [5.336, 0.932, 21.17], [10.596, 6.545, 16.829], [1.786, 6.776, 19.017], [6.99, 0.653, 17.188], [3.583, 2.344, 20.687], [8.902, 10.12, 16.894], [5.284, 1.095, 19.09], [1.838, 4.743, 22.707], [3.584, 10.317, 20.884], [8.835, 6.188, 21.188], [1.834, 2.302, 22.641], [5.095, 4.812, 15.49], [8.917, 5.139, 17.062], [8.835, 9.999, 22.704], [0.085, 5.072, 20.895], [6.948, 7.602, 18.489], [0.084, 8.852, 22.283], [2.104, 10.248, 16.425], [3.847, 6.815, 16.802], [5.335, 2.302, 22.642], [10.577, 2.348, 20.689], [6.8, 5.301, 14.616], [5.335, 4.742, 22.706], [10.472, 7.707, 18.491], [10.576, 7.599, 20.701], [8.832, 7.556, 22.662], [4.053, 9.459, 15.814], [7.083, 2.346, 20.688], [6.982, 5.973, 17.169], [8.834, 0.936, 21.173], [7.177, 2.178, 18.55], [5.337, 6.184, 21.184], [7.086, 3.595, 22.276], [8.579, 8.778, 18.394], [5.35, 8.873, 18.985], [7.605, 3.768, 15.878], [5.171, 10.219, 17.455], [3.585, 8.851, 22.279], [7.087, 5.071, 20.892], [1.836, 9.998, 22.701], [10.488, 2.268, 18.384], [5.334, 9.998, 22.702], [1.832, 7.556, 22.654], [8.836, 4.744, 22.708], [5.075, 5.052, 17.381], [3.636, 2.382, 18.525], [7.085, 8.85, 22.282], [1.813, 1.646, 19.118], [1.835, 6.185, 21.184], [7.086, 10.318, 20.888], [3.582, 7.596, 20.699], [8.91, 6.331, 18.92], [9.72, 3.066, 14.186], [3.406, 9.235, 13.148], [2.701, 2.215, 13.674], [1.034, 4.711, 12.514], [0.375, 2.579, 15.537], [1.935, 5.105, 16.167], [7.572, 6.834, 12.917], [10.161, 7.423, 14.602], [6.216, 4.467, 12.965], [9.294, 1.586, 16.2], [10.108, 3.788, 12.602], [1.862, 3.287, 14.861], [8.584, 6.533, 11.521], [3.736, 1.182, 16.979], [1.648, 6.296, 14.414], [2.144, 3.42, 10.108], [4.842, 7.923, 15.769], [1.344, 8.953, 14.858], [5.385, 0.34, 12.551], [8.268, 2.416, 15.017]]}, "run_times": ["melt and quench of 2 cells with the learned potential PET-MAD, 64 runs (164 atoms): 2,126 to 6,002 s each on 4 vCPUs (AMD EPYC, Intel Xeon).", "r²SCAN relaxation, 128 runs (164 atoms): 113 to 1,000 s each on 16 vCPUs (AMD EPYC, Intel Xeon).", "HSE06 single point, 4 runs (164 atoms): 379 to 558 s each on 16 vCPUs (AMD EPYC)."]}